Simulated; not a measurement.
{"material": "amorphous Ta₂O₅ on 3C-SiC", "family": "amorphous insulators on silicon, germanium and other cubic channels", "design": {"channel": "3C-SiC", "host": "Ta", "guest": null, "share": 0.4, "nitrogen": 0}, "what": "one periodic stack of amorphous Ta₂O₅ and 3C-SiC(001), with two interfaces", "formula": "Ta22C60O75Si70", "method": "A stack is periodic, with two abrupt interfaces on 3C-SiC(001), and has no native oxide, interlayer, hydrogen or fixed charge. Both of the channel's faces end in Si. The insulator has just enough extra anions to take the electrons of the faces' cut bonds. The insulator was melted and quenched between the faces by the learned potential PET-MAD, with every mass set to 25 u, under restraints that keep the channel whole, its back bonds free of anions, the anions apart and the film unpolarised. Then r²SCAN relaxed it for up to about eight steps at one k-point, with the channel's inner planes held, and lined up the two sides by the potentials at their atoms. The insulator's edges are medians over 6 cells of the glass alone, which PET-MAD quenched and r²SCAN relaxed. They are from PBE0 with 1/ε∞ of exact exchange, in one snapshot of PET-MAD's zero-point and 300 K vibrations. The channel's edges are HSE06's at r²SCAN's lattice, with the valence edge raised as spin–orbit coupling raises r²SCAN's. The code is our DFT code, but for the channel's lattice and spin–orbit shift and the glass's ε∞, which are VASP's.", "check_against_measurements": {"summary": "This method failed its check, against internal photoemission from one group on 12 channels and photoemission from seven groups on silicon. Between channels, a change in the insulator's conduction edge over the channel's valence edge was 0.68 eV off (root mean square), where 0.5 was allowed and predicting no change gives 0.70. A change of insulator was 0.69 eV off for electrons, against 0.64, and 0.87 for holes, against 0.92. Without silica, both were about twice as far off as predicting no change. Against internal photoemission, the conduction edges of insulators other than silica lay 0.5 eV too low on silicon, on average, and 0.5 eV too high on germanium. Barriers for holes were 0.7 eV too high on average, and Al₂O₃'s and HfO₂'s on silicon 0.9 to 2.3 eV too high. Nine of the alloy channels weren't compared, SiGe among them. The channel's gap, which the barrier for electrons subtracts, is unchecked, as are the density, the permittivity and the bonds.", "properties": {}}, "caveats": ["The potential feels no long-range field, and it sets where the ions near the interface end up, and so the interface's dipole. Melting eight pairs again in r²SCAN moved their mean barriers by up to 0.7 eV, and the standard errors leave that out.", "A stack has a gap if r²SCAN gives it over 0.3 eV at its one k-point. The others are averaged in, and the mean is unsound if they are the majority.", "By our own rule, a cell is partly crystallised if its cations' strongest Bragg peak is over half a perfect crystal's. Glassy ones have 0.15 to 0.4 of it, and some lie between.", "The hybrid's gaps of these glasses can miss those of real films by about 2 eV either way. Silica's is 9.9 eV against a measured 8.9 (Afanas'ev and Stesmans, 2000)."], "this_stack": {"electron_barrier_ev": 0.888, "hole_barrier_ev": 2.57, "r2scan_gap_at_one_k_point_ev": 2.013}, "mean_of_all_stacks": {"electron_barrier_ev": 1.154, "hole_barrier_ev": 2.304, "percent_with_a_gap": 100.0}, "partly_crystallised": false, "strongest_bragg_peak_of_the_cations": 0.331, "mean_atom_of_the_channel_faces": {"bonds_to_insulator_anions": 2.0, "bonds_to_insulator_cations": 0.0, "bonds_along_the_face": 0.0, "share_with_under_four_bonds": 0.0}, "largest_force_left_ev_angstrom": 0.307, "quench_ps": 13.8, "structure_from_learned_potential": {"lattice_angstrom": [[8.708, 4.354, 0.0], [-4.354, 8.708, 0.0], [0.0, 0.0, 31.045]], "sites_fractional": [["Si", 0.9693, 0.9994, 0.4173], ["Si", 0.3299, 0.1094, 0.4281], ["Si", 0.1944, 0.401, 0.419], ["Si", 0.4812, 0.4935, 0.4162], ["Si", 0.4137, 0.8033, 0.4164], ["Si", 0.6915, 0.8953, 0.4161], ["Si", 0.6152, 0.205, 0.4167], ["Si", 0.9022, 0.301, 0.4187], ["Si", 0.7624, 0.5938, 0.4244], ["Si", 0.1304, 0.7151, 0.4226], ["C", 0.2504, 0.2452, 0.3886], ["C", 0.3538, 0.9586, 0.3874], ["C", 0.4483, 0.6492, 0.3827], ["C", 0.5486, 0.3487, 0.3831], ["C", 0.6524, 0.0502, 0.3833], ["C", 0.7449, 0.7429, 0.3851], ["C", 0.8455, 0.4556, 0.388], ["C", 0.9445, 0.152, 0.3827], ["C", 0.0523, 0.8537, 0.3873], ["C", 0.1485, 0.5563, 0.3868], ["Si", 0.1014, 0.1975, 0.3511], ["Si", 0.2018, 0.9052, 0.3516], ["Si", 0.2974, 0.6007, 0.3496], ["Si", 0.3978, 0.2969, 0.3503], ["Si", 0.5, 0.0027, 0.35], ["Si", 0.5987, 0.6976, 0.349], ["Si", 0.6996, 0.4018, 0.3501], ["Si", 0.7989, 0.1005, 0.3483], ["Si", 0.9, 0.7962, 0.3514], ["Si", 0.9971, 0.5044, 0.352], ["C", 0.15, 0.05, 0.3156], ["C", 0.45, 0.15, 0.3156], ["C", 0.35, 0.45, 0.3156], ["C", 0.65, 0.55, 0.3156], ["C", 0.55, 0.85, 0.3156], ["C", 0.85, 0.95, 0.3156], ["C", 0.75, 0.25, 0.3156], ["C", 0.05, 0.35, 0.3156], ["C", 0.95, 0.65, 0.3156], ["C", 0.25, 0.75, 0.3156], ["Si", 0.0, 0.0, 0.2805], ["Si", 0.3, 0.1, 0.2805], ["Si", 0.2, 0.4, 0.2805], ["Si", 0.5, 0.5, 0.2805], ["Si", 0.4, 0.8, 0.2805], ["Si", 0.7, 0.9, 0.2805], ["Si", 0.6, 0.2, 0.2805], ["Si", 0.9, 0.3, 0.2805], ["Si", 0.8, 0.6, 0.2805], ["Si", 0.1, 0.7, 0.2805], ["C", 0.25, 0.25, 0.2454], ["C", 0.35, 0.95, 0.2454], ["C", 0.45, 0.65, 0.2454], ["C", 0.55, 0.35, 0.2454], ["C", 0.65, 0.05, 0.2454], ["C", 0.75, 0.75, 0.2454], ["C", 0.85, 0.45, 0.2454], ["C", 0.95, 0.15, 0.2454], ["C", 0.05, 0.85, 0.2454], ["C", 0.15, 0.55, 0.2454], ["Si", 0.1, 0.2, 0.2104], ["Si", 0.2, 0.9, 0.2104], ["Si", 0.3, 0.6, 0.2104], ["Si", 0.4, 0.3, 0.2104], ["Si", 0.5, 1.0, 0.2104], ["Si", 0.6, 0.7, 0.2104], ["Si", 0.7, 0.4, 0.2104], ["Si", 0.8, 0.1, 0.2104], ["Si", 0.9, 0.8, 0.2104], ["Si", 1.0, 0.5, 0.2104], ["C", 0.15, 0.05, 0.1753], ["C", 0.45, 0.15, 0.1753], ["C", 0.35, 0.45, 0.1753], ["C", 0.65, 0.55, 0.1753], ["C", 0.55, 0.85, 0.1753], ["C", 0.85, 0.95, 0.1753], ["C", 0.75, 0.25, 0.1753], ["C", 0.05, 0.35, 0.1753], ["C", 0.95, 0.65, 0.1753], ["C", 0.25, 0.75, 0.1753], ["Si", 0.0, 0.0, 0.1403], ["Si", 0.3, 0.1, 0.1403], ["Si", 0.2, 0.4, 0.1403], ["Si", 0.5, 0.5, 0.1403], ["Si", 0.4, 0.8, 0.1403], ["Si", 0.7, 0.9, 0.1403], ["Si", 0.6, 0.2, 0.1403], ["Si", 0.9, 0.3, 0.1403], ["Si", 0.8, 0.6, 0.1403], ["Si", 0.1, 0.7, 0.1403], ["C", 0.25, 0.25, 0.1052], ["C", 0.35, 0.95, 0.1052], ["C", 0.45, 0.65, 0.1052], ["C", 0.55, 0.35, 0.1052], ["C", 0.65, 0.05, 0.1052], ["C", 0.75, 0.75, 0.1052], ["C", 0.85, 0.45, 0.1052], ["C", 0.95, 0.15, 0.1052], ["C", 0.05, 0.85, 0.1052], ["C", 0.15, 0.55, 0.1052], ["Si", 0.0999, 0.2004, 0.0715], ["Si", 0.2001, 0.9017, 0.0697], ["Si", 0.3035, 0.605, 0.0679], ["Si", 0.3989, 0.306, 0.0708], ["Si", 0.4978, 0.0026, 0.0707], ["Si", 0.5995, 0.7002, 0.0668], ["Si", 0.7013, 0.3994, 0.0702], ["Si", 0.8011, 0.0957, 0.071], ["Si", 0.8963, 0.7953, 0.068], ["Si", 0.9991, 0.4992, 0.0694], ["C", 0.1462, 0.0533, 0.0364], ["C", 0.4462, 0.1561, 0.0377], ["C", 0.3536, 0.4547, 0.0328], ["C", 0.6522, 0.5434, 0.0314], ["C", 0.5455, 0.8585, 0.0329], ["C", 0.8468, 0.947, 0.0337], ["C", 0.7537, 0.2455, 0.0376], ["C", 0.0538, 0.3475, 0.0363], ["C", 0.9454, 0.6441, 0.0308], ["C", 0.253, 0.7568, 0.0314], ["Si", 0.0017, 0.9933, 0.0008], ["Si", 0.2909, 0.1237, 0.0033], ["Si", 0.1979, 0.4078, 0.0006], ["Si", 0.5089, 0.4771, 0.995], ["Si", 0.391, 0.8449, 0.9948], ["Si", 0.6896, 0.9244, 0.9979], ["Si", 0.5999, 0.2004, 0.005], ["Si", 0.909, 0.2778, 0.0032], ["Si", 0.8063, 0.5568, 0.9927], ["Si", 0.0996, 0.7005, 0.9989], ["Ta", 0.585, 0.0787, 0.8128], ["O", 0.6444, 0.785, 0.7073], ["O", 0.5499, 0.6238, 0.6499], ["O", 0.7116, 0.2626, 0.7214], ["O", 0.9096, 0.192, 0.6151], ["O", 0.0146, 0.5675, 0.8598], ["Ta", 0.5463, 0.2882, 0.6904], ["O", 0.3736, 0.8766, 0.6529], ["O", 0.8702, 0.4099, 0.9748], ["Ta", 0.6257, 0.514, 0.5987], ["O", 0.193, 0.8307, 0.8133], ["O", 0.4826, 0.1607, 0.4447], ["O", 0.8154, 0.6427, 0.4709], ["O", 0.1937, 0.389, 0.754], ["O", 0.2165, 0.3486, 0.66], ["O", 0.2783, 0.1188, 0.7447], ["O", 0.0103, 0.0284, 0.7721], ["Ta", 0.2899, 0.0055, 0.6883], ["O", 0.4329, 0.545, 0.5854], ["Ta", 0.2071, 0.4928, 0.7014], ["O", 0.4421, 0.7972, 0.9483], ["O", 0.1844, 0.6785, 0.6077], ["O", 0.667, 0.671, 0.5653], ["O", 0.6577, 0.0753, 0.5637], ["Ta", 0.6317, 0.8663, 0.5694], ["O", 0.6151, 0.5354, 0.4435], ["O", 0.7398, 0.7368, 0.8766], ["O", 0.9078, 0.4919, 0.7889], ["Ta", 0.8028, 0.8527, 0.6767], ["O", 0.4426, 0.9442, 0.8139], ["O", 0.7729, 0.8714, 0.5245], ["O", 0.1718, 0.1752, 0.5664], ["O", 0.2805, 0.7577, 0.4433], ["O", 0.8191, 0.0403, 0.6855], ["O", 0.4441, 0.6983, 0.7658], ["O", 0.3405, 0.4486, 0.4432], ["Ta", 0.8447, 0.6371, 0.8395], ["Ta", 0.3667, 0.7027, 0.6185], ["O", 0.7039, 0.0062, 0.7691], ["Ta", 0.7229, 0.3955, 0.7839], ["O", 0.5924, 0.3388, 0.6357], ["Ta", 0.3749, 0.7555, 0.821], ["O", 0.0595, 0.9055, 0.5269], ["O", 0.1235, 0.6254, 0.7567], ["O", 0.8056, 0.5356, 0.6262], ["O", 0.3308, 0.9913, 0.9753], ["O", 0.1914, 0.8773, 0.7212], ["O", 0.4921, 0.556, 0.95], ["Ta", 0.8447, 0.1151, 0.7435], ["Ta", 0.5267, 0.6334, 0.7141], ["O", 0.1498, 0.5525, 0.9748], ["O", 0.5532, 0.8495, 0.4433], ["O", 0.9555, 0.6413, 0.5553], ["Ta", 0.1257, 0.1988, 0.768], ["Ta", 0.792, 0.2076, 0.5669], ["Ta", 0.5973, 0.7052, 0.9231], ["O", 0.928, 0.786, 0.6345], ["Ta", 0.1013, 0.2483, 0.6181], ["O", 0.4585, 0.1228, 0.6839], ["O", 0.2701, 0.0847, 0.4774], ["O", 0.8325, 0.9339, 0.4417], ["O", 0.6799, 0.8811, 0.6253], ["O", 0.9551, 0.138, 0.9759], ["O", 0.0348, 0.076, 0.4572], ["O", 0.8377, 0.2377, 0.7925], ["O", 0.4418, 0.8255, 0.573], ["O", 0.0471, 0.553, 0.6754], ["Ta", 0.1062, 0.08, 0.514], ["O", 0.6859, 0.5136, 0.8298], ["O", 0.0538, 0.7054, 0.4673], ["O", 0.0502, 0.849, 0.9748], ["O", 0.6682, 0.074, 0.8616], ["O", 0.7052, 0.8372, 0.955], ["O", 0.3248, 0.6405, 0.6848], ["O", 0.4788, 0.716, 0.8689], ["O", 0.0507, 0.4194, 0.5972], ["O", 0.4304, 0.4282, 0.71], ["O", 0.7574, 0.2503, 0.4431], ["O", 0.2451, 0.263, 0.9756], ["O", 0.7049, 0.3758, 0.5582], ["O", 0.5666, 0.272, 0.7953], ["O", 0.924, 0.8066, 0.7208], ["O", 0.5559, 0.3282, 0.9755], ["O", 0.9066, 0.7736, 0.8031], ["O", 0.926, 0.1749, 0.5257], ["Ta", 0.9857, 0.6046, 0.6178], ["O", 0.6443, 0.0709, 0.9764], ["O", 0.0473, 0.3533, 0.4434], ["O", 0.6617, 0.5172, 0.7374], ["Ta", 0.1117, 0.4902, 0.8103], ["O", 0.1193, 0.2959, 0.8225], ["O", 0.0027, 0.2334, 0.7226], ["O", 0.7516, 0.5975, 0.9457], ["Ta", 0.9198, 0.7529, 0.5103], ["Ta", 0.0663, 0.8118, 0.7654], ["O", 0.1609, 0.0834, 0.6528], ["O", 0.2762, 0.5723, 0.8255]]}, "structure_after_r2scan": {"lattice_angstrom": [[8.708, 4.354, 0.0], [-4.354, 8.708, 0.0], [0.0, 0.0, 31.045]], "sites_fractional": [["Si", 0.9681, 0.9993, 0.4195], ["Si", 0.3324, 0.1058, 0.427], ["Si", 0.1952, 0.3998, 0.4193], ["Si", 0.4816, 0.4933, 0.4169], ["Si", 0.4134, 0.8029, 0.4169], ["Si", 0.6909, 0.8948, 0.4169], ["Si", 0.6148, 0.2047, 0.4175], ["Si", 0.9019, 0.3007, 0.4193], ["Si", 0.7627, 0.5903, 0.4245], ["Si", 0.1328, 0.709, 0.4224], ["C", 0.2509, 0.2436, 0.389], ["C", 0.3552, 0.9572, 0.3871], ["C", 0.4483, 0.6489, 0.3834], ["C", 0.5487, 0.3485, 0.3838], ["C", 0.6525, 0.05, 0.384], ["C", 0.745, 0.7421, 0.3861], ["C", 0.8459, 0.4545, 0.3882], ["C", 0.9455, 0.1504, 0.3841], ["C", 0.052, 0.8525, 0.3893], ["C", 0.1505, 0.554, 0.3863], ["Si", 0.1011, 0.1969, 0.3514], ["Si", 0.2017, 0.9043, 0.3519], ["Si", 0.2985, 0.6005, 0.3495], ["Si", 0.3985, 0.2967, 0.3506], ["Si", 0.5009, 0.0027, 0.3499], ["Si", 0.5988, 0.6972, 0.3494], ["Si", 0.6992, 0.4015, 0.3503], ["Si", 0.7995, 0.1002, 0.3489], ["Si", 0.8997, 0.7963, 0.3519], ["Si", 0.9977, 0.5036, 0.3519], ["C", 0.15, 0.05, 0.3156], ["C", 0.45, 0.15, 0.3156], ["C", 0.35, 0.45, 0.3156], ["C", 0.65, 0.55, 0.3156], ["C", 0.55, 0.85, 0.3156], ["C", 0.85, 0.95, 0.3156], ["C", 0.75, 0.25, 0.3156], ["C", 0.05, 0.35, 0.3156], ["C", 0.95, 0.65, 0.3156], ["C", 0.25, 0.75, 0.3156], ["Si", 0.0, 0.0, 0.2805], ["Si", 0.3, 0.1, 0.2805], ["Si", 0.2, 0.4, 0.2805], ["Si", 0.5, 0.5, 0.2805], ["Si", 0.4, 0.8, 0.2805], ["Si", 0.7, 0.9, 0.2805], ["Si", 0.6, 0.2, 0.2805], ["Si", 0.9, 0.3, 0.2805], ["Si", 0.8, 0.6, 0.2805], ["Si", 0.1, 0.7, 0.2805], ["C", 0.25, 0.25, 0.2454], ["C", 0.35, 0.95, 0.2454], ["C", 0.45, 0.65, 0.2454], ["C", 0.55, 0.35, 0.2454], ["C", 0.65, 0.05, 0.2454], ["C", 0.75, 0.75, 0.2454], ["C", 0.85, 0.45, 0.2454], ["C", 0.95, 0.15, 0.2454], ["C", 0.05, 0.85, 0.2454], ["C", 0.15, 0.55, 0.2454], ["Si", 0.1, 0.2, 0.2104], ["Si", 0.2, 0.9, 0.2104], ["Si", 0.3, 0.6, 0.2104], ["Si", 0.4, 0.3, 0.2104], ["Si", 0.5, 1.0, 0.2104], ["Si", 0.6, 0.7, 0.2104], ["Si", 0.7, 0.4, 0.2104], ["Si", 0.8, 0.1, 0.2104], ["Si", 0.9, 0.8, 0.2104], ["Si", 1.0, 0.5, 0.2104], ["C", 0.15, 0.05, 0.1753], ["C", 0.45, 0.15, 0.1753], ["C", 0.35, 0.45, 0.1753], ["C", 0.65, 0.55, 0.1753], ["C", 0.55, 0.85, 0.1753], ["C", 0.85, 0.95, 0.1753], ["C", 0.75, 0.25, 0.1753], ["C", 0.05, 0.35, 0.1753], ["C", 0.95, 0.65, 0.1753], ["C", 0.25, 0.75, 0.1753], ["Si", 0.0, 0.0, 0.1403], ["Si", 0.3, 0.1, 0.1403], ["Si", 0.2, 0.4, 0.1403], ["Si", 0.5, 0.5, 0.1403], ["Si", 0.4, 0.8, 0.1403], ["Si", 0.7, 0.9, 0.1403], ["Si", 0.6, 0.2, 0.1403], ["Si", 0.9, 0.3, 0.1403], ["Si", 0.8, 0.6, 0.1403], ["Si", 0.1, 0.7, 0.1403], ["C", 0.25, 0.25, 0.1052], ["C", 0.35, 0.95, 0.1052], ["C", 0.45, 0.65, 0.1052], ["C", 0.55, 0.35, 0.1052], ["C", 0.65, 0.05, 0.1052], ["C", 0.75, 0.75, 0.1052], ["C", 0.85, 0.45, 0.1052], ["C", 0.95, 0.15, 0.1052], ["C", 0.05, 0.85, 0.1052], ["C", 0.15, 0.55, 0.1052], ["Si", 0.1003, 0.1999, 0.0716], ["Si", 0.2013, 0.9011, 0.0695], ["Si", 0.304, 0.6048, 0.068], ["Si", 0.3994, 0.3053, 0.0708], ["Si", 0.4983, 0.0017, 0.0706], ["Si", 0.6002, 0.7003, 0.0674], ["Si", 0.7015, 0.3988, 0.0707], ["Si", 0.8008, 0.0961, 0.0712], ["Si", 0.897, 0.7959, 0.0686], ["Si", 0.9999, 0.4986, 0.0699], ["C", 0.147, 0.0531, 0.0368], ["C", 0.4466, 0.1552, 0.0379], ["C", 0.3548, 0.4548, 0.0332], ["C", 0.6539, 0.5438, 0.0331], ["C", 0.5478, 0.8569, 0.0328], ["C", 0.8477, 0.9475, 0.0345], ["C", 0.7533, 0.2456, 0.0382], ["C", 0.0543, 0.3472, 0.037], ["C", 0.9473, 0.6446, 0.0322], ["C", 0.2557, 0.7561, 0.0313], ["Si", 0.0019, 0.9937, 0.0019], ["Si", 0.2919, 0.1217, 0.0039], ["Si", 0.1988, 0.4067, 0.0016], ["Si", 0.5119, 0.4795, 0.9968], ["Si", 0.3956, 0.8426, 0.9942], ["Si", 0.6929, 0.9252, 0.9986], ["Si", 0.5999, 0.2012, 0.0057], ["Si", 0.9087, 0.2782, 0.0043], ["Si", 0.8096, 0.5583, 0.9963], ["Si", 0.1007, 0.7003, 0.0001], ["Ta", 0.6056, 0.9996, 0.8216], ["O", 0.7001, 0.6853, 0.7139], ["O", 0.5665, 0.5797, 0.6528], ["O", 0.7294, 0.1797, 0.7312], ["O", 0.9244, 0.1435, 0.6235], ["O", 0.0252, 0.5104, 0.8595], ["Ta", 0.5762, 0.2413, 0.6968], ["O", 0.4039, 0.8269, 0.6608], ["O", 0.8693, 0.4115, 0.9768], ["Ta", 0.6424, 0.4706, 0.6004], ["O", 0.2079, 0.7711, 0.8187], ["O", 0.4818, 0.1605, 0.4459], ["O", 0.8207, 0.6274, 0.4722], ["O", 0.1763, 0.3331, 0.753], ["O", 0.2246, 0.2995, 0.6626], ["O", 0.2891, 0.0709, 0.7496], ["O", 0.0431, 0.9655, 0.7856], ["Ta", 0.311, 0.9606, 0.6927], ["O", 0.4467, 0.4959, 0.5915], ["Ta", 0.2167, 0.4448, 0.7041], ["O", 0.4535, 0.8017, 0.9473], ["O", 0.2024, 0.6334, 0.6126], ["O", 0.674, 0.6222, 0.5642], ["O", 0.6665, 0.0275, 0.5737], ["Ta", 0.6455, 0.8204, 0.5713], ["O", 0.6148, 0.536, 0.4446], ["O", 0.7559, 0.6843, 0.8744], ["O", 0.93, 0.4288, 0.788], ["Ta", 0.8166, 0.7919, 0.6784], ["O", 0.4554, 0.8852, 0.8067], ["O", 0.7908, 0.8377, 0.5293], ["O", 0.1856, 0.1362, 0.5682], ["O", 0.2792, 0.7604, 0.444], ["O", 0.7788, 0.9774, 0.6878], ["O", 0.4777, 0.6323, 0.7675], ["O", 0.3405, 0.4481, 0.4439], ["Ta", 0.8537, 0.5778, 0.8378], ["Ta", 0.3854, 0.6582, 0.6234], ["O", 0.7435, 0.9379, 0.7835], ["Ta", 0.7615, 0.3141, 0.7847], ["O", 0.6289, 0.295, 0.6428], ["Ta", 0.3924, 0.6982, 0.8207], ["O", 0.0747, 0.8744, 0.5251], ["O", 0.1458, 0.578, 0.7581], ["O", 0.8194, 0.508, 0.6281], ["O", 0.3315, 0.9888, 0.9761], ["O", 0.2135, 0.8286, 0.7253], ["O", 0.5034, 0.5651, 0.9527], ["Ta", 0.8686, 0.022, 0.7436], ["Ta", 0.5459, 0.5612, 0.7162], ["O", 0.15, 0.5517, 0.9764], ["O", 0.5524, 0.849, 0.4443], ["O", 0.9751, 0.6079, 0.5573], ["Ta", 0.1302, 0.1394, 0.7731], ["Ta", 0.8012, 0.161, 0.5759], ["Ta", 0.6125, 0.7079, 0.924], ["O", 0.9623, 0.7404, 0.6422], ["Ta", 0.1156, 0.1966, 0.6215], ["O", 0.475, 0.0833, 0.6901], ["O", 0.2709, 0.066, 0.4758], ["O", 0.8303, 0.9328, 0.4435], ["O", 0.7019, 0.8117, 0.6265], ["O", 0.9544, 0.1382, 0.9772], ["O", 0.0262, 0.0755, 0.4615], ["O", 0.8965, 0.171, 0.7907], ["O", 0.4549, 0.7804, 0.5779], ["O", 0.0585, 0.5048, 0.6776], ["Ta", 0.1163, 0.0527, 0.5143], ["O", 0.7057, 0.4529, 0.8255], ["O", 0.0634, 0.6728, 0.4676], ["O", 0.05, 0.8487, 0.9766], ["O", 0.644, 0.9513, 0.8743], ["O", 0.7179, 0.8414, 0.9553], ["O", 0.3447, 0.5875, 0.6886], ["O", 0.4883, 0.6824, 0.8699], ["O", 0.0598, 0.372, 0.6011], ["O", 0.4372, 0.3708, 0.7132], ["O", 0.7571, 0.2503, 0.444], ["O", 0.2456, 0.2619, 0.977], ["O", 0.7166, 0.3286, 0.5631], ["O", 0.6226, 0.1956, 0.8109], ["O", 0.9429, 0.8318, 0.7257], ["O", 0.5559, 0.3303, 0.9768], ["O", 0.9209, 0.7062, 0.7984], ["O", 0.9305, 0.1305, 0.5347], ["Ta", 0.0063, 0.5586, 0.6183], ["O", 0.6447, 0.0712, 0.9775], ["O", 0.0482, 0.3528, 0.4439], ["O", 0.6693, 0.4174, 0.7349], ["Ta", 0.1311, 0.4355, 0.812], ["O", 0.1508, 0.2477, 0.826], ["O", 0.0212, 0.1304, 0.7207], ["O", 0.7598, 0.6048, 0.9495], ["Ta", 0.937, 0.7201, 0.5115], ["Ta", 0.0891, 0.7659, 0.7703], ["O", 0.1909, 0.0317, 0.6527], ["O", 0.2999, 0.5142, 0.8255]]}, "definitions": "The barrier for holes is the channel's valence edge less the insulator's, and that for electrons is the insulator's conduction edge less the channel's. By our own rule, the glass's valence edge passes over one filled level for every 20 anions, which in oxides usually puts it 0.2 to 0.7 eV under the highest, and with nitrogen can put it further. Its conduction edge passes over up to as many empty levels that are spread over fewer than ten atoms.", "run_times": ["r²SCAN and HSE06 on the channel's crystal in our DFT code (8 atoms): 9 s on 16 vCPUs (AMD EPYC).", "melt, quench and vibrations of the glass with PET-MAD, 6 runs (98 atoms): 900 to 1,981 s each on 4 vCPUs (AMD EPYC, Intel Xeon).", "r²SCAN relaxation of the glass in our DFT code, 6 runs (98 atoms): 135 to 507 s each on 16 vCPUs (AMD EPYC, Intel Xeon).", "levels of the glass in our DFT code, once with HSE06 and twice with dielectric-dependent PBE0, 6 runs (98 atoms): 205 to 414 s each on 16 vCPUs (AMD EPYC).", "melt and quench of the insulator on the channel with PET-MAD, 10 runs (227 atoms): 835 to 3,066 s each on 16 vCPUs (AMD EPYC, Intel Xeon).", "r²SCAN relaxation of the stack in our DFT code, 10 runs (227 atoms): 102 to 287 s each on 16 vCPUs (Intel Xeon)."]}